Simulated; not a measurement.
{"formula": "KHfCl14", "space_group": "P1", "property": "electric field gradients and quadrupole couplings", "method": {"name": "r²SCAN+rVV10", "program": "dft", "known_error": "In our tests on 74 crystals, none a known magnet or with a U, 83 quadrupole couplings lay typically 10% from the measured ones, but small ones can be far off, and in four salts with nearly degenerate d orbitals Fe's Mössbauer splittings were mostly 1.6 to 3 times too large."}, "notes": ["The gradients are for atoms at rest. Vzz is the tensor's principal value of largest size. A coupling is the size of eQVzz/h, for the isotope's tabulated quadrupole moment Q (Stone, IAEA, INDC(NDS)-0833, 2021). A site's number counts its element's sites in the structure's order.", "Spin–orbit coupling is left out, which can move the gradients at and beside Hf. In our tests it moved some heavy elements' by next to nothing, and Bi's in Bi₂Se₃ by over half.", "The gradients are those of the magnetic state, whose order, uneven filling of the orbitals or slight distortion can give a site a gradient or an asymmetry that the structure's symmetry forbids. Where it makes a site's atoms differ, the largest is given. An NQR line leaves out the hyperfine field of that order, which would split it.", "The remaining notes are on the crystal's structure and ground state.", "DFT overbinds the Cl₃⁻ ion. In our test of the free ion, Cl⁻ and Cl₂ bind by 1.07 eV in CCSD(T), but by 1.50 in r²SCAN and 1.29 in HSE06. So a crystal that holds it can seem more stable than it is, by about that difference for each ion. In our tests on three salts of Br₃⁻ and I₃⁻, which are measured from the solid halogens, r²SCAN and HSE06 differed by under 0.1 eV, against 0.6 to 0.7 for those of F₃⁻.", "r²SCAN+rVV10 can choose the wrong magnetic order, or give one to a crystal that really has none."], "caution": "Some of these results are doubtful; see the notes after them.", "structure": {"cell": {"a": 6.906, "b": 7.599, "c": 10.943, "alpha": 103.46, "beta": 106.79, "gamma": 111.41}, "sites": [["K", "1a", 0, 0, 0], ["Hf", "1a", 0.3498, 0.8123, 0.8291], ["Cl", "1a", 0.1576, 0.8023, 0.2122], ["Cl", "1a", 0.0116, 0.5919, 0.8471], ["Cl", "1a", 0.0111, 0.5193, 0.5786], ["Cl", "1a", 0.0794, 0.5411, 0.4129], ["Cl", "1a", 0.1843, 0.0226, 0.7675], ["Cl", "1a", 0.404, 0.4045, 0.2525], ["Cl", "1a", 0.4138, 0.4707, 0.0818], ["Cl", "1a", 0.4002, 0.3408, 0.5077], ["Cl", "1a", 0.502, 0.5755, 0.869], ["Cl", "1a", 0.4964, 0.1479, 0.5743], ["Cl", "1a", 0.5814, 0.0507, 0.0581], ["Cl", "1a", 0.595, 0.8931, 0.7102], ["Cl", "1a", 0.78, -0.0027, 0.4182], ["Cl", "1a", 0.9013, 0.8646, 0.2842]], "relaxed_in": "r²SCAN+rVV10", "starting_structure": "a calculated one from the Alexandria database"}, "values": {"sites": {"K": {"Vzz_1e21_V_per_m2": -0.54, "asymmetry": 0.57, "isotope": "39K", "quadrupole_coupling_size_MHz": 0.783, "highest_NQR_line_MHz": 0.412}, "Hf": {"Vzz_1e21_V_per_m2": 21.2, "asymmetry": 0.5, "isotope": "177Hf", "quadrupole_coupling_size_MHz": 1726, "highest_NQR_line_MHz": 360}, "Cl1": {"Vzz_1e21_V_per_m2": 28.3, "asymmetry": 0.28, "Vzz_axis": "at 15° to its shortest bond (to Cl)", "isotope": "35Cl", "quadrupole_coupling_size_MHz": 55.9, "highest_NQR_line_MHz": 28.3}, "Cl2": {"Vzz_1e21_V_per_m2": -7.51, "asymmetry": 0.83, "Vzz_axis": "at 87° to its shortest bond (to Hf)", "isotope": "35Cl", "quadrupole_coupling_size_MHz": 14.8, "highest_NQR_line_MHz": 8.23}, "Cl3": {"Vzz_1e21_V_per_m2": 50.7, "asymmetry": 0.22, "Vzz_axis": "towards a neighbouring Cl", "isotope": "35Cl", "quadrupole_coupling_size_MHz": 100, "highest_NQR_line_MHz": 50.5}, "Cl4": {"Vzz_1e21_V_per_m2": 54.3, "asymmetry": 0.02, "Vzz_axis": "towards a neighbouring Cl", "isotope": "35Cl", "quadrupole_coupling_size_MHz": 107, "highest_NQR_line_MHz": 53.7}, "Cl5": {"Vzz_1e21_V_per_m2": 4.76, "asymmetry": 0.61, "Vzz_axis": "towards a neighbouring Hf", "isotope": "35Cl", "quadrupole_coupling_size_MHz": 9.41, "highest_NQR_line_MHz": 4.99}, "Cl6": {"Vzz_1e21_V_per_m2": 49.0, "asymmetry": 0.05, "Vzz_axis": "towards a neighbouring Cl", "isotope": "35Cl", "quadrupole_coupling_size_MHz": 96.7, "highest_NQR_line_MHz": 48.4}, "Cl7": {"Vzz_1e21_V_per_m2": 54.1, "asymmetry": 0.06, "Vzz_axis": "towards a neighbouring Cl", "isotope": "35Cl", "quadrupole_coupling_size_MHz": 107, "highest_NQR_line_MHz": 53.5}, "Cl8": {"Vzz_1e21_V_per_m2": 50.4, "asymmetry": 0.11, "Vzz_axis": "towards a neighbouring Cl", "isotope": "35Cl", "quadrupole_coupling_size_MHz": 99.5, "highest_NQR_line_MHz": 49.8}, "Cl9": {"Vzz_1e21_V_per_m2": 4.99, "asymmetry": 0.62, "Vzz_axis": "at 29° to its shortest bond (to Hf)", "isotope": "35Cl", "quadrupole_coupling_size_MHz": 9.87, "highest_NQR_line_MHz": 5.24}, "Cl10": {"Vzz_1e21_V_per_m2": 55.1, "asymmetry": 0.1, "Vzz_axis": "towards a neighbouring Cl", "isotope": "35Cl", "quadrupole_coupling_size_MHz": 109, "highest_NQR_line_MHz": 54.5}, "Cl11": {"Vzz_1e21_V_per_m2": 5.82, "asymmetry": 0.95, "Vzz_axis": "towards a neighbouring Hf", "isotope": "35Cl", "quadrupole_coupling_size_MHz": 11.5, "highest_NQR_line_MHz": 6.56}, "Cl12": {"Vzz_1e21_V_per_m2": 5.78, "asymmetry": 0.55, "Vzz_axis": "at 13° to its shortest bond (to Hf)", "isotope": "35Cl", "quadrupole_coupling_size_MHz": 11.4, "highest_NQR_line_MHz": 5.99}, "Cl13": {"Vzz_1e21_V_per_m2": 38.0, "asymmetry": 0.41, "Vzz_axis": "towards a neighbouring Cl", "isotope": "35Cl", "quadrupole_coupling_size_MHz": 75.1, "highest_NQR_line_MHz": 38.6}, "Cl14": {"Vzz_1e21_V_per_m2": 48.7, "asymmetry": 0.53, "Vzz_axis": "towards a neighbouring Cl", "isotope": "35Cl", "quadrupole_coupling_size_MHz": 96.2, "highest_NQR_line_MHz": 50.3}}}, "ground_state": {"method": "r²SCAN+rVV10", "program": "dft", "energy_above_hull_meV_per_atom": 107, "magnetic_order": "ferromagnetic", "kind_of_order_is_decided_in_this_method": false}, "notes_on_the_results": {"notes": ["By Löwdin's projections, Cl10's p orbital along the axis of Vzz holds 1.06 electrons, and the two across it 1.96 each on average; Cl4's p orbital along the axis of Vzz holds 1.08 electrons, and the two across it 1.97 each on average; Cl7's p orbital along the axis of Vzz holds 1.08 electrons, and the two across it 1.97 each on average. These counts move charge from anions to cations, so they compare only between sites with like neighbours, and to about 0.03 electron. In our tests such counts followed large changes of a gradient, but not always those of about 10%.", "Where the asymmetry is near 1, Vzz's sign and axis say little.", "The remaining notes are on the crystal's structure and ground state.", "The crystal's relaxation moved far from the starting structure.", "Started from a learned potential's guess instead, DFT relaxes the crystal into another form, with space group P1 and 28.12 Å³ per atom, which is 30 meV per atom lower, and which the energy above the hull doesn't count.", "The magnetic order is undecided, since the lowest states are too close to rank with confidence.", "Where a spin is spread over several atoms, as here, the gap in r²SCAN+rVV10 was typically about half of HSE06's in our tests."]}, "run_times": {"this_property": ["r²SCAN+rVV10 single point with electric field gradients (16 atoms, 100 k-points, spin-polarised): 48 s on 16 vCPUs (AMD EPYC).", "r²SCAN+rVV10 single point (16 atoms, 100 k-points, spin-polarised): 3.5 min on 16 vCPUs (Intel Xeon).", "Together these used 68 vCPU-minutes."]}}